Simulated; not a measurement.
{"series": "SiH3OC(CF3)(CHC(CF3)(O))*, on the clean faces of conductors", "what_changes": "the face", "about": "These values are gathered from the members' own records, and the series may have further members that aren't given here. A pair of members is compared in the methods that have both. The methods disagree on it if two put it in opposite orders, each by more than any stated margin, and it's otherwise too close to tell if one is within that margin. Signs are counted likewise. A percentage is null where the mean size is within the margin. Agreement between methods doesn't show that they're right.", "quantities": [{"quantity": "the energy of SiH3OC(CF3)(CHC(CF3)(O))(g) → SiH3OC(CF3)(CHC(CF3)(O))*, in eV", "methods_and_checks": ["Plane-wave PAW DFT. rev-vdW-DF2 made the structures and vibrations, from starts that learned potentials proposed, and r²SCAN+rVV10, optB88-vdW and RPBE are single points on those structures. optB88-vdW is close kin to rev-vdW-DF2, so their agreement shows little, and RPBE has no dispersion, so it binds large fragments too weakly. A star marks what is adsorbed. Each fragment is alone in its cell on a clean face, where a film that grows is crowded and rough. Energies are electronic, with no zero-point energy unless they say so. Against 9 binding energies of H, O and small molecules on Ru, Rh and Ir, derived from measurements, the mean absolute error was 0.33 eV (29% of the mean size) in rev-vdW-DF2, 0.49 (43%) in r²SCAN+rVV10, 0.33 (29%) in optB88-vdW and 0.29 (25%) in RPBE. In rev-vdW-DF2, all of them were too strong. RPBE's error is mostly that of NH₃ and two alkanes, which it binds too weakly or not at all. In rev-vdW-DF2, 7 differences between them of over 0.2 eV (0.61 on average) were 25% off, and 100% had the right sign. So rev-vdW-DF2 missed our pass mark (0.2 eV and 25%, with differences under 50% off and 85% right in sign). Trends between faces are barely tested. No measured case had a halogen, a precursor or a large ligand, or was on Mo or a compound."], "members": [{"member": "Cu(111)", "rev-vdW-DF2": -0.78, "r²SCAN+rVV10": -1.49, "optB88-vdW": -0.95, "RPBE": 1.41}, {"member": "Ir(111)", "note": "In DFT 3 of its 4 starts didn't stay whole, and the lowest of those became cyclo[C(CF3)CHC(CF3)OSiHO]* + 2 H*, so this minimum may be a high and short-lived one, whose energy is no guide to how strongly the face binds it.", "rev-vdW-DF2": -0.21, "r²SCAN+rVV10": -0.34, "optB88-vdW": -0.32, "RPBE": 0.12}, {"member": "Ir(211)", "note": "In DFT 2 of its 4 starts didn't stay whole, and the lowest of those became cyclo[C(CF3)CHC(CF3)OSiHO]* + 2 H*, so this minimum may be a high and short-lived one, whose energy is no guide to how strongly the face binds it.", "rev-vdW-DF2": -2.66, "r²SCAN+rVV10": -3.29, "optB88-vdW": -2.72, "RPBE": -0.75}, {"member": "Rh(100)", "note": "In DFT 3 of its 4 starts didn't stay whole, and the lowest of those became SiHOC(CF3)(CHC(CF3)(O))* + 2 H*, so this minimum may be a high and short-lived one, whose energy is no guide to how strongly the face binds it.", "rev-vdW-DF2": -2.7, "r²SCAN+rVV10": -3.39, "optB88-vdW": -2.79, "RPBE": -0.4}, {"member": "Rh(211)", "note": "In DFT 2 of its 5 starts didn't stay whole, and the lowest of those became cyclo[C(CF3)CHC(CF3)OSiHO]* + 2 H*, so this minimum may be a high and short-lived one, whose energy is no guide to how strongly the face binds it.", "rev-vdW-DF2": -2.41, "r²SCAN+rVV10": -3.01, "optB88-vdW": -2.52, "RPBE": -0.46}], "agreement": {"margin": 0.05, "all methods but RPBE": {"on_each_member's_sign": {"agree": 5, "disagree": 0}, "on_each_pair's_order": {"agree": 9, "disagree": 0, "too_close_to_tell": 1}}, "all methods": {"on_each_member's_sign": {"agree": 3, "disagree": 2}, "on_each_pair's_order": {"agree": 7, "disagree": 3}}, "r²SCAN+rVV10 against rev-vdW-DF2": {"on_each_member's_sign": {"agree": 5, "disagree": 0}, "on_each_pair's_order": {"agree": 9, "disagree": 0, "too_close_to_tell": 1}, "mean_difference": -0.552, "mean_absolute_difference_as_percent_of_the_mean_size": 31.5, "mean_absolute_difference_in_changes_between_members_as_percent_of_their_mean_size": 18.2}, "optB88-vdW against rev-vdW-DF2": {"on_each_member's_sign": {"agree": 5, "disagree": 0}, "on_each_pair's_order": {"agree": 9, "disagree": 0, "too_close_to_tell": 1}, "mean_difference": -0.108, "mean_absolute_difference_as_percent_of_the_mean_size": 6.2, "mean_absolute_difference_in_changes_between_members_as_percent_of_their_mean_size": 3.5}, "RPBE against rev-vdW-DF2": {"on_each_member's_sign": {"agree": 3, "disagree": 2}, "on_each_pair's_order": {"agree": 7, "disagree": 2, "too_close_to_tell": 1}, "mean_difference": 1.74, "mean_absolute_difference_as_percent_of_the_mean_size": 99.1, "mean_absolute_difference_in_changes_between_members_as_percent_of_their_mean_size": 61.5}}}]}